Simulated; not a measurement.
{"formula": "CrPS4", "space_group": "C2/m", "property": "electronic permittivity and Born charges", "method": {"name": "HSE06 perturbation theory, with the ions held, on the structure from r²SCAN+rVV10, in its magnetic order", "program": "dft", "known_error": "In our tests of HSE06 on 15 magnetic insulators, beside four in which it gave no value or didn't finish, the electronic permittivity was typically 6% from the measured one, and no crystal's mean error was much over 10%, except in two compounds of Eu, whose values were 20 and 51% too high, but no tested crystal was made of layers or chains."}, "notes": ["The structure's stability wasn't tested in HSE06.", "The remaining notes are on the crystal's structure and ground state.", "Without a U, the gap in r²SCAN+rVV10 of a compound with moments on an open d shell can be several times too narrow.", "r²SCAN+rVV10 can choose the wrong magnetic order, or give one to a crystal that really has none."], "caution": "Some of these results are doubtful; see the notes after them.", "structure": {"cell": {"a": 10.878, "b": 7.267, "c": 6.15, "beta": 92.06}, "sites": [["Cr", "4g", 0, 0.2453, 0], ["P", "4i", 0.2024, 0, 0.8359], ["S", "4i", 0.1294, 0, 0.1457], ["S", "4i", 0.3935, 0, 0.8097], ["S", "8j", 0.1343, 0.2335, 0.7013]], "relaxed_in": "r²SCAN+rVV10", "starting_structure": "a measured one from the Crystallography Open Database"}, "values": {"electronic_permittivity": null, "refractive_index": null, "principal_refractive_indices": null, "birefringence": null, "reflectance_below_the_gap": null, "electronic_polarisability_Å3_per_formula_unit": null, "electronic_permittivity_tensor": null, "born_charges_e": null}, "ground_state": {"method": "r²SCAN+rVV10", "program": "dft", "energy_above_hull_meV_per_atom": 0, "magnetic_order": "antiferromagnetic"}, "notes_on_the_results": {"notes": ["The numbers that follow are only as calculated, and are too unsure to count as results. The response to a field didn't converge with the k-points of our usual mesh, and a run on a finer one gave no result.", "Electronic permittivity ε∞, with the ions held: 6.54 along b, and from 4.30 to 7.22 in the plane of a and c, with a mean of 6.02. Well below the gap and above the vibrations, the mean gives a refractive index of 2.453, and the birefringence is 0.612. Light that passes straight through the layers has indices of 2.557 and 2.678, which differ by 0.121.", "Born charges in e, as means over directions: Cr +2.04 (principal values +0.92, +2.29 and +2.90), P +2.67 (principal values +0.92, +2.70 and +4.40), S1 −0.83 (principal values −1.30, −1.00 and −0.20), S2 −1.54 (principal values −2.84, −1.52 and −0.26), S3 −1.17 (principal values −1.88, −1.19 and −0.43).", "Where the gap without exact exchange is narrow or closed, as it is here, HSE06's electronic permittivity can be far off.", "The remaining notes are on the crystal's structure and ground state.", "The crystal's relaxation began in space group C2 with 12 atoms in the primitive cell, and ended within 0.03 Å of the higher symmetry of space group C2/m."]}, "run_times": {"this_property": ["HSE06 single point (24 atoms, 18 k-points, spin-polarised): 5.5 min on 16 vCPUs (AMD EPYC).", "HSE06 DFPT permittivity and Born charges with their ground state (24 atoms, 18 k-points, spin-polarised): 89 min on 32 vCPUs (Intel Xeon).", "PBEsol+U single point (24 atoms, 24 k-points, spin-polarised): 20 s on 4 vCPUs (Intel Xeon).", "PBEsol+U single point (24 atoms, 96 k-points, spin-polarised): 21 s on 16 vCPUs (AMD EPYC).", "PBEsol+U single point with band energies, 3 runs (24 atoms, 96 k-points, spin-polarised): from 23 s (bands at 15 k-points) to 30 s (bands at 27 k-points) on 16 vCPUs (AMD EPYC), summing to 80 s.", "PBEsol+U DFPT permittivity and Born charges with their ground state, 2 runs (24 atoms, spin-polarised): 90 s (18 k-points) and 6.0 min (50 k-points, 256-point k-mesh for the field's response in a reduced basis) on 16 vCPUs (AMD EPYC).", "HSE06 DFPT permittivity and Born charges with their ground state, unfinished (24 atoms, 75 k-points, spin-polarised): 15 h on 32 vCPUs (AMD EPYC).", "Together these used 520 vCPU-hours."]}}